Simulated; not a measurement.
{"material": "ZrO2 with Ca on 3.12% of the cation sites and compensating vacancies on 1.56% of the O sites, as a (111) film at -3% biaxial strain", "wanted": "its permittivity, stiffness and piezoelectric constants", "series": ["Fluorite oxides with 1 Ca on cation sites and 1 anion vacancy, in a cell of 32 formula units, as a (111) film at -3% strain: the host changes", "ZrO2 with 1 X on cation sites and 1 anion vacancy, in a cell of 32 formula units, as a (111) film at -3% strain: the element X changes", "ZrO2 with 1 Ca on cation sites and 1 anion vacancy, in a cell of 32 formula units, as a (111) film: the strain changes"], "method": "Plane-wave PAW DFT in our DFT code, at 0 K, in a neutral periodic cell of 32 formula units, Zr31CaO63, with a smooth cutoff centred at 570 eV (510 in HSE06). Structures were searched with the learned potential PET-MAD, and relaxed on the forces of r²SCAN+rVV10. The cations are in one fixed quasi-random arrangement. Vacancies and guest anions are on the lowest sites that a search of each stress-free phase found. The search for the tetragonal phase leans against forms in which Hf and Zr lose their eighth bond, so such a form can lie lower. The film is a bulk cell with no surfaces, whose plane is held at this strain from the same composition's stress-free polar phase (positive is tensile). It can stretch and shear out of that plane. The other phases are clamped to that plane, each in the lowest of the orientations that fit it best. One that wasn't found may last in an orientation that fits less well. Values in r²SCAN, PBEsol and LDA are each relaxed again in that functional, on its own lattice. Gaps are between the last filled and the first empty level on four k-points that include Γ, after a search for lower electronic states, and HSE06's are on the r²SCAN+rVV10 structures. Optical permittivities and Born charges are by perturbation theory, on k-points that our DFT code refines. The ions' harmonic response, the stiffness and the Berry phases are by finite differences on the k-point (¼, ¼, ¼).", "definitions": "Permittivities are relative and at fixed strain, stiffnesses are at fixed field, and piezoelectric constants are the proper ones. All are those of one domain, with no part from moving walls, hopping defects or a change of phase. Axes 1, 2 and 3 are x, y and z, which lie along or near each cell's a, b and c. In the polar phase a is the long axis, and c points along the polarisation as counted from the fluorite structure. The tetragonal phase has a cell like the fluorite's, and its fourfold axis is that of its largest shift, which is usually a. d33f is along the normal of the film, with the plane across it clamped. A mean is a third of the trace. Stiffnesses are the slopes of the stress in the strained state, and C13 is that of σ3. The effective polar frequency is that at which one vibration with all the Born charges' strength would give the ions' part of the permittivity. The shifts are means along axis 3, for a field or a strain along it, and linearity is tested only there. Coordinations are Hoppe's effective ones.", "known_errors": ["Mean errors of r²SCAN+rVV10 against measurements at room temperature, with marks that were set beforehand: monoclinic and polar fluorites' static permittivity, 17% on 4 values (mark 25%); bulk yttria-stabilised zirconia's static permittivity, 21% on 4 values (mark 20%) and 44% on 1 change with doping, which misses; doped tetragonal and cubic films' static permittivity, 41% on 6 values (mark 25%), which misses; yttria-stabilised zirconia's optical permittivity, 9% on 1 value (mark 10%).", "For HfO2 and its alloys alone, the sizes were off by these amounts: static permittivity −31 to +145% (8 values).", "For ZrO2 and its alloys alone, the sizes were off by these amounts: static permittivity −11 to +27% (6 values); optical permittivity +9% (1 value).", "Laboratories differ by up to about half on these permittivities. Stiffnesses, piezoelectric constants, strained films and uncompensated vacancies weren't checked against measurements.", "Against denser k-meshes, in one or two doped cells, the semilocal permittivities, stiffnesses and e33 moved by 0.2% at most, and the shears' e by under 2%, but the one k-point splits tetragonal HfO2's two equal principal values by up to 6%.", "In 16 polar cells VASP, along our DFT code's patterns of shifts, differed on average by 2.9% in the ions' part of ε33, 3.7% in e33 and 0.6% in C33.", "In 3 doped hafnias, the standard deviation between two or three quasi-random arrangements was 0 to 2% in the monoclinic phase's mean static permittivity, 1 to 5% in the polar one's, 18 to 39% in the tetragonal one's and 7 to 43% in e33.", "In 5 doped zirconias, the standard deviation between two or three quasi-random arrangements was 0 to 1% in the monoclinic phase's mean static permittivity, 1 to 10% in the polar one's, 2 to 7% in the tetragonal one's and 3 to 32% in e33."], "doubts": ["Some of these results are doubtful; see the notes after them."], "phases": {"polar orthorhombic (Pca2₁)": {"mean_static_permittivity": {"r²SCAN+rVV10": 25.0, "r²SCAN": 26.0, "PBEsol": 26.7, "LDA": 26.0}, "static_permittivity_normal_to_the_film": {"r²SCAN+rVV10": 27.1, "r²SCAN": 28.3, "PBEsol": 28.8, "LDA": 27.3}, "static_permittivity_11_22_33": {"r²SCAN+rVV10": [20.0, 24.2, 30.8], "r²SCAN": [20.5, 25.2, 32.2], "PBEsol": [21.2, 26.1, 32.7], "LDA": [20.1, 24.6, 33.4]}, "mean_optical_permittivity": {"r²SCAN+rVV10": 5.0, "r²SCAN": 4.97, "PBEsol": 5.45, "LDA": 5.43}, "e33_C_per_m2": {"r²SCAN+rVV10": -2.86, "r²SCAN": -2.45, "PBEsol": -2.71, "LDA": -3.49}, "e31_C_per_m2": {"r²SCAN+rVV10": -0.88, "r²SCAN": -0.95, "PBEsol": -0.65, "LDA": -0.23}, "e32_C_per_m2": {"r²SCAN+rVV10": -2.52, "r²SCAN": -2.45, "PBEsol": -2.4, "LDA": -2.62}, "e15_C_per_m2": {"r²SCAN+rVV10": -0.08, "r²SCAN": -0.1, "PBEsol": -0.06, "LDA": 0.05}, "e24_C_per_m2": {"r²SCAN+rVV10": 0.75, "r²SCAN": 0.79, "PBEsol": 0.83, "LDA": 0.86}, "d33f_pm_per_V": {"r²SCAN+rVV10": -6.57, "r²SCAN": -7.33, "PBEsol": -6.86, "LDA": -7.18}, "C11_C22_C33_GPa": {"r²SCAN+rVV10": [417, 384, 356], "r²SCAN": [402, 389, 375], "PBEsol": [400, 376, 353], "LDA": [426, 390, 348]}, "C23_C13_C12_GPa": {"r²SCAN+rVV10": [124, 141, 181], "r²SCAN": [130, 137, 172], "PBEsol": [126, 143, 178], "LDA": [127, 162, 198]}, "C44_C55_C66_GPa": {"r²SCAN+rVV10": [85, 86, 119], "r²SCAN": [82, 79, 113], "PBEsol": [78, 78, 111], "LDA": [81, 83, 116]}, "gap_eV": {"r²SCAN+rVV10": 3.97, "r²SCAN": 4.03, "PBEsol": 3.56, "LDA": 3.54, "HSE06": 5.11}, "lattice_constants_A": {"r²SCAN+rVV10": [5.206, 5.018, 5.058], "r²SCAN": [5.22, 5.03, 5.075], "PBEsol": [5.192, 5.01, 5.049], "LDA": [5.149, 4.976, 5.009]}, "what_explains_them_in_r²SCAN+rVV10": {"angles_deg": [87.6, 87.8, 87.8], "volume_per_cation_site_A3": 32.96, "density_g_per_cm3": 6.102, "by_element": {"Ca": {"coordination": 6.1, "bond_A": 2.281, "bader_charge_e": 1.57, "mean_born_charge_e": 2.58, "shift_against_O_pm_per_MV_per_cm": 1.12, "shift_against_O_pm_per_percent_of_strain": -2.28}, "Zr": {"coordination": 6.6, "bond_A": 2.122, "bader_charge_e": 2.68, "mean_born_charge_e": 5.35, "shift_against_O_pm_per_MV_per_cm": 1.11, "shift_against_O_pm_per_percent_of_strain": -1.83}, "O": {"coordination": 3.4, "bond_A": 2.124, "bader_charge_e": -1.34, "mean_born_charge_e": -2.67}}, "mean_stress_in_the_plane_GPa": -12.1, "anions'_mean_polar_shift_A": 0.289, "vacancies'_and_guest_anions'_sites": [{"what": "anion vacancy", "bonded_sites": ["Ca", "Zr", "Zr"], "nearest_dopant_A": 2.1}], "effective_polar_frequency_per_cm": 307, "ions'_part_of_the_permittivity_33": {"linear": 25.9, "between fields of ±1 MV/cm": 26.0}, "with_the_ions_clamped": {"e33_C_per_m2": 0.61, "C33_GPa": 447}, "ions'_part_of_e33_C_per_m2": {"linear": -3.47, "between strains of ±0.5%": -3.48}}}, "tetragonal (P4₂/nmc)": {"orientation": "It has its fourfold axis at about 55° to the film's normal.", "mean_static_permittivity": {"r²SCAN+rVV10": 31.4, "PBEsol": 37.0, "LDA": 31.3}, "static_permittivity_normal_to_the_film": {"r²SCAN+rVV10": 35.0, "PBEsol": 46.1, "LDA": 36.3}, "static_permittivity's_principal_values": {"r²SCAN+rVV10": [17.4, 35.0, 41.8], "PBEsol": [18.2, 36.5, 56.4], "LDA": [20.2, 33.5, 40.2]}, "mean_optical_permittivity": {"r²SCAN+rVV10": 4.89, "PBEsol": 5.3, "LDA": 5.48}, "gap_eV": {"r²SCAN+rVV10": 4.38, "PBEsol": 3.95, "LDA": 3.9, "HSE06": 5.53}, "lattice_constants_A": {"r²SCAN+rVV10": [5.139, 5.114, 5.259], "PBEsol": [5.134, 5.11, 5.259], "LDA": [5.054, 5.025, 5.093]}, "share_of_Hf_and_Zr_with_eight_bonds_of_those_that_vacancies_allow": {"r²SCAN+rVV10": 0.33, "PBEsol": 0.33, "LDA": 1.0}, "no_value": {"r²SCAN": "It distorted past our own limits for counting it as that phase. It ended 0.33 Å rms from the pure tetragonal phase, with 0 atoms over 0.7 Å from its sites, and 38% of the way to the monoclinic phase."}, "what_explains_them_in_r²SCAN+rVV10": {"angles_deg": [84.5, 86.4, 87.5], "volume_per_cation_site_A3": 34.29, "density_g_per_cm3": 5.865, "by_element": {"Ca": {"coordination": 6.7, "bond_A": 2.324, "bader_charge_e": 1.58, "mean_born_charge_e": 2.56, "shift_against_O_pm_per_MV_per_cm": 0.55}, "Zr": {"coordination": 6.3, "bond_A": 2.133, "bader_charge_e": 2.68, "mean_born_charge_e": 5.26, "shift_against_O_pm_per_MV_per_cm": 0.53}, "O": {"coordination": 3.2, "bond_A": 2.138, "bader_charge_e": -1.34, "mean_born_charge_e": -2.63}}, "mean_stress_in_the_plane_GPa": -0.6, "anions'_mean_tetragonal_shift_along_a_b_c_A": [0.01, 0.01, 0.31], "vacancies'_and_guest_anions'_sites": [{"what": "anion vacancy", "bonded_sites": ["Ca", "Zr", "Zr"], "nearest_dopant_A": 2.1}], "effective_polar_frequency_per_cm": 256, "ions'_part_of_the_permittivity_33": {"linear": 13.1, "between fields of ±1 MV/cm": 13.1}}}, "monoclinic (P2₁/c)": {"not_found": "It relaxed to a structure nearer to the tetragonal phase. It ended 0.34 Å rms from the pure tetragonal phase, with 1 atom over 0.7 Å from its sites, and 41% of the way to the monoclinic phase."}}, "changes": {"from": "ZrO2 with Ca on 3.12% of the cation sites and compensating vacancies on 1.56% of the O sites, as a (111) film at 0% biaxial strain", "the polar phase's static permittivity normal to the film": {"r²SCAN+rVV10": 1.5, "r²SCAN": 1.9, "PBEsol": 1.9, "LDA": 2.1, "methods_agree_on_the_sign": "yes"}, "the polar phase's e33, in C/m²": {"r²SCAN+rVV10": -1.37, "r²SCAN": -1.16, "PBEsol": -1.33, "LDA": -1.87, "methods_agree_on_the_sign": "yes"}, "the polar phase's d33 with its plane clamped, in pm/V": {"r²SCAN+rVV10": -4.23, "r²SCAN": -4.76, "PBEsol": -4.68, "LDA": -5.42, "methods_agree_on_the_sign": "yes"}, "the tetragonal phase's static permittivity normal to the film, with its fourfold axis at about 55° to the film's normal": {"r²SCAN+rVV10": -10.6, "PBEsol": -2.0, "LDA": -1.7, "methods_agree_on_the_sign": "yes"}}, "r²SCAN+rVV10_structure_of_the_polar_phase": {"cell_A": [[10.407, 0.207, 0.214], [0.178, 10.033, 0.214], [0.178, 0.207, 10.113]], "fractional_positions": {"Ca": "0.9885 0.9940 0.9880", "Zr": "0.9832 0.9932 0.5013; 0.0135 0.7567 0.7534; 0.0137 0.7596 0.2510; 0.9887 0.4876 0.9974; 0.9837 0.4962 0.5026; 0.0137 0.2542 0.7466; 0.0131 0.2655 0.2698; 0.7639 0.9864 0.7466; 0.7672 0.9885 0.2457; 0.7360 0.7610 0.0034; 0.7336 0.7610 0.5001; 0.7649 0.4871 0.7513; 0.7647 0.4904 0.2470; 0.7324 0.2553 0.0010; 0.7295 0.2582 0.4996; 0.4824 0.9918 0.0016; 0.4824 0.9917 0.5012; 0.5163 0.7581 0.7532; 0.5165 0.7598 0.2542; 0.4910 0.4982 0.9980; 0.4858 0.4953 0.4978; 0.5175 0.2578 0.7504; 0.5158 0.2573 0.2517; 0.2599 0.9855 0.7555; 0.2616 0.9854 0.2530; 0.2313 0.7589 0.0021; 0.2313 0.7603 0.5018; 0.2634 0.4911 0.7453; 0.2647 0.4918 0.2457; 0.2521 0.2625 0.9901; 0.2373 0.2595 0.4972", "O": "0.8650 0.8483 0.8709; 0.8803 0.8485 0.6221; 0.8696 0.8573 0.3767; 0.8729 0.8386 0.1288; 0.9341 0.5797 0.8145; 0.8134 0.5884 0.5699; 0.9318 0.5866 0.3179; 0.8157 0.5805 0.0628; 0.8711 0.3456 0.8763; 0.8799 0.3522 0.6241; 0.8665 0.3571 0.3795; 0.8909 0.3455 0.1261; 0.9299 0.0820 0.7814; 0.8078 0.0822 0.5549; 0.9396 0.0867 0.3061; 0.8152 0.0919 0.0714; 0.6147 0.8941 0.8752; 0.6297 0.8939 0.6246; 0.6167 0.8943 0.3740; 0.6295 0.8976 0.1253; 0.6826 0.6570 0.8210; 0.5623 0.6621 0.5657; 0.6848 0.6588 0.3195; 0.5656 0.6613 0.0711; 0.6178 0.3923 0.8720; 0.6315 0.3952 0.6237; 0.6162 0.3935 0.3720; 0.6360 0.3932 0.1238; 0.6812 0.1566 0.8199; 0.5612 0.1586 0.5701; 0.6843 0.1606 0.3179; 0.5583 0.1602 0.0673; 0.3697 0.8550 0.8789; 0.3785 0.8527 0.6282; 0.3689 0.8538 0.3793; 0.3824 0.8530 0.1270; 0.4321 0.5890 0.8138; 0.3145 0.5880 0.5658; 0.4319 0.5872 0.3124; 0.3159 0.5850 0.0647; 0.3737 0.3604 0.8705; 0.3835 0.3522 0.6210; 0.3678 0.3564 0.3713; 0.3882 0.3557 0.1205; 0.4186 0.0972 0.8256; 0.3114 0.0897 0.5767; 0.4298 0.0885 0.3205; 0.3025 0.0871 0.0735; 0.1229 0.8785 0.8682; 0.1290 0.8963 0.6245; 0.1157 0.8928 0.3762; 0.1349 0.8892 0.1290; 0.1803 0.6507 0.8246; 0.0649 0.6585 0.5712; 0.1852 0.6597 0.3216; 0.0684 0.6468 0.0765; 0.1224 0.3872 0.8721; 0.1337 0.3907 0.6241; 0.1182 0.3994 0.3741; 0.1342 0.3654 0.1222; 0.1620 0.1430 0.8518; 0.0618 0.1665 0.5558; 0.1837 0.1604 0.3170"}}, "notes_on_the_results": {"doubts": ["In r²SCAN+rVV10 and PBEsol the tetragonal cell has distorted with the cell's own period, and only 33% of the Hf and Zr that could have eight bonds keep them. That can halve its permittivity. The other methods are in a less distorted form."]}, "run_times": ["one phase's search with PET-MAD, and its r²SCAN+rVV10 relaxations in our DFT code, 6 runs (95 atoms): 560 to 1,906 s each on 4 vCPUs (AMD EPYC).", "one phase's r²SCAN+rVV10 relaxations in our DFT code as a clamped film, with starts and steps from PET-MAD, 3 runs (95 atoms): 154 to 569 s each on 8 vCPUs (AMD EPYC).", "r²SCAN+rVV10 relaxations and responses to fields and strains, for 2 phases, in our DFT code (95 atoms): 1,824 s on 16 vCPUs (AMD EPYC).", "the phases relaxed again in r²SCAN, in our DFT code, with steps from PET-MAD (95 atoms): 244 s on 8 vCPUs (AMD EPYC).", "r²SCAN relaxations and responses to fields and strains, for 1 phase, in our DFT code (95 atoms): 837 s on 16 vCPUs (AMD EPYC).", "the phases relaxed again in PBEsol, in our DFT code, with steps from PET-MAD (95 atoms): 138 s on 8 vCPUs (AMD EPYC).", "PBEsol relaxations and responses to fields and strains, for 2 phases, in our DFT code (95 atoms): 879 s on 16 vCPUs (AMD EPYC).", "the phases relaxed again in LDA, in our DFT code, with steps from PET-MAD (95 atoms): 191 s on 8 vCPUs (AMD EPYC).", "LDA relaxations and responses to fields and strains, for 2 phases, in our DFT code (95 atoms): 968 s on 16 vCPUs (AMD EPYC).", "HSE06 single points in our DFT code, with a search for lower electronic states (95 atoms): 23 s on one H200."]}